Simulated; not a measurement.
{"formula": "Lu3TlC", "space_group": "Pm-3m", "property": "Seebeck coefficient against doping and temperature", "of": {"carriers": "holes"}, "method": {"name": "Boltzmann equation at a constant relaxation time, on r²SCAN's bands with spin–orbit coupling", "program": "The DFT code and BoltzTraP2 26.3.1", "known_error": "In our tests on six undoped semimetals at 300 K, it had the wrong sign in four, and missed the measured coefficients by 9 to 177 μV/K. In later tests with the DFT code on ScAs and WSi₂, whose bands overlap by over 1 eV, it had the right signs, and missed their small coefficients by up to 7 μV/K. Our only test on a doped crystal whose bands overlap by over 0.1 eV in r²SCAN was Cu₃SbSe₄, which is really a semiconductor, and there it missed measured coefficients by up to 340 μV/K."}, "notes": ["BoltzTraP2 interpolated the bands from 177 k-points that symmetry leaves distinct, and misses further points near the edges by about 1 meV.", "Each mass is that of one parabolic band with as many holes and the same conductivity or Seebeck coefficient. Those are of the holes alone, and count the undoped crystal's own among them.", "While one sign of carrier conducts, the coefficient depends on how the relaxation time changes with energy, and not on its length. The second set of values has scattering in proportion to the density of states, which in doped crystals missed measurements by more, nearly always falling short, and sometimes had the wrong sign. Among undoped semimetals it had the measured sign in CoSi, NbP, NbAs, TaAs and ScAs, but on r²SCAN's bands not in Fe₂VAl.", "Doping only moves the Fermi level in the static crystal's bands, which is crude at 10²¹ per cm³. Phonon drag and polarons are left out, and whether the crystal can be so doped or so heated isn't calculated."], "caution": "Some of these results are doubtful; see the notes after them.", "structure": {"cell": {"a": 4.75}, "sites": [["Lu", "3c", 0, 0.5, 0.5], ["Tl", "1a", 0, 0, 0], ["C", "1b", 0.5, 0.5, 0.5]], "relaxed_in": "r²SCAN", "starting_structure": "a calculated one from the Materials Project"}, "values": {"net_doping_per_cm3": [1e+18, 1e+19, 1e+20, 1e+21], "seebeck_coefficient_microvolt_per_K": {"300 K": [-64, -59, 24, 57], "600 K": [-51, -47, -3, 96], "900 K": [-36, -34, -8, 112]}, "seebeck_coefficient_with_scattering_by_density_of_states_microvolt_per_K": {"300 K": [23, 22, -16, -13], "600 K": [-6, -6, -15, -16], "900 K": [-20, -20, -22, -24]}, "conductivity_over_relaxation_time_1e18_per_ohm_m_s": {"300 K": [9.2, 8.9, 7.8, 27], "600 K": [12, 12, 11, 28], "900 K": [17, 17, 17, 28]}, "undoped_seebeck_coefficient_microvolt_per_K": {"300 K": -64, "600 K": -51, "900 K": -37}, "undoped_seebeck_coefficient_with_scattering_by_density_of_states_microvolt_per_K": {"300 K": 23, "600 K": -6, "900 K": -20}, "undoped_conductivity_over_relaxation_time_1e18_per_ohm_m_s": {"300 K": 9.3, "600 K": 12, "900 K": 17}, "undoped_carriers_of_each_sign_per_cm3": {"300 K": 5e+19, "600 K": 9.5e+19, "900 K": 1.8e+20}, "fermi_level_below_the_valence_band_top_eV": {"300 K": [0.17, 0.17, 0.23, 0.43], "600 K": [0.18, 0.18, 0.22, 0.41], "900 K": [0.18, 0.18, 0.21, 0.38]}, "conductivity_mass_in_electron_masses": {"300 K": [0.33, 0.34, 0.42, 1.0], "600 K": [0.48, 0.49, 0.55, 1.0], "900 K": [0.69, 0.69, 0.74, 1.1]}, "seebeck_mass_in_electron_masses": {"300 K": [0.29, 0.29, 0.44, 1.9], "600 K": [0.5, 0.51, 0.62, 1.8], "900 K": [0.86, 0.86, 0.95, 1.7]}, "highest_power_factor_over_relaxation_time_1e10_W_per_m_K2_s": {"300 K": 8.8, "600 K": 26, "900 K": 36}, "doping_at_that_power_factor_per_cm3": {"300 K": 1e+21, "600 K": 1e+21, "900 K": 1e+21}, "seebeck_coefficient_at_that_power_factor_microvolt_per_K": {"300 K": 57, "600 K": 96, "900 K": 112}, "overlap_of_these_bands_eV": 0.22}, "ground_state": {"method": "r²SCAN", "program": "dft", "energy_above_hull_meV_per_atom": 0, "magnetic_order": "none"}, "notes_on_the_results": {"notes": ["The undoped crystal's own electrons and holes change the coefficient by 10 μV/K or more up to 10²⁰ per cm³ at 300 K, up to 10²⁰ at 600 K and up to 10²¹ at 900 K, and the second set's often at heavier doping and lower temperature too. Those values, of which some even have their sign reversed, hang on the overlap, and on giving electrons and holes the same relaxation time. r²SCAN can close a real gap. HSE06 gives these bands no gap.", "The bands have an overlap of 0.22 eV, against an overlap of 0.32 eV without spin–orbit coupling. A narrow gap or an overlap can change much with the method, and these results with it.", "Within 0.3 eV of their top, the valence bands have maxima at Γ (one valley) and at a point near k = (0.2, 0, 0) (6 valleys, 0.24 eV lower). Here k is in the reciprocal axes of the conventional cell. Valleys with a barrier of under 15 meV between them count as one.", "If the real crystal has a gap, even HSE06 may leave it too narrow or closed, since the structure was relaxed without one, which can move the bonds that set it.", "The undoped values hang on the overlap, and the coefficient above all on the assumption that electrons and holes have the same relaxation time. At 300 K the two sets disagree even in its sign, so the bands alone don't settle it.", "The highest power factor is sought among the dopings of 10¹⁷ to 10²¹ per cm³ that give the coefficient the carriers' own sign, and leave the Fermi level within 0.5 eV of the overlap. At 300, 600 and 900 K it is still rising at one of those limits. At 300 and 600 K its coefficient is under 100 μV/K in size, so the carriers' own conduction of heat would leave a poor thermoelectric."]}, "run_times": {"this_property": ["r²SCAN+SOC single point with band energies (5 atoms, 500 k-points, bands at 28 k-points): 21 s on 4 vCPUs (Intel Xeon).", "r²SCAN+SOC single point with band energies, 3 runs (5 atoms, 500 k-points): from 8 s (bands at 55 k-points) to 11 s (bands at 51 k-points) on 16 vCPUs (AMD EPYC), summing to 30 s.", "BoltzTraP2, band interpolation and Boltzmann transport (5 atoms, 9 bands, 177 irreducible k-points): 10 s on 4 vCPUs (Intel Xeon).", "BoltzTraP2, band interpolation and search for valleys (5 atoms, 9 bands, 177 irreducible k-points): 10 s on 4 vCPUs (Intel Xeon).", "Together these used 11 vCPU-minutes."]}}